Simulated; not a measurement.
{"formula": "CuInHfS4", "space_group": "Imma", "property": "relaxed structure and formation energy", "method": {"name": "r²SCAN", "program": "dft", "known_error": "On compounds other than oxides and halides in our tests, it missed measured formation enthalpies by 0.06 eV per atom and volumes by 1.6% on average. Its competing phases and elements may have used any of our builds. Put on one zero, their energies agreed within 0.13 meV per atom in nine of ten, but about one magnetic run in fifty ended in another state."}, "notes": ["A learned potential took the relaxation's first steps, and DFT finished it. No distortion of lower symmetry was looked for, except any that an order of spins or orbitals brings, so the crystal may be unstable against one.", "The values with spin–orbit coupling rest on a further run, with no atom moved. All the others leave it out.", "The hull is built from a list of measured and predicted phases of these elements, in the same method. Most of those were relaxed by a learned potential and then loosely by DFT, which in a few left the potential's cell as it was.", "In our tests the cohesive energies of 22 transition metals missed by 0.4 eV per atom on average, and a compound carries its elements' errors in proportion.", "A label such as S1 counts that element's sites, in the structure's order.", "Our list of phases has no other structure of this formula, so none was compared.", "r²SCAN puts Cu's and Ag's filled d levels too high, so such a compound's gap is typically 0.6 to 1.1 eV too narrow, and can close."], "caution": "Some of these results are doubtful; see the notes after them.", "structure": {"cell": {"a": 7.321, "b": 7.398, "c": 10.643}, "sites": [["Cu", "4e", 0, 0.25, 0.6203], ["In", "4a", 0, 0, 0], ["Hf", "4c", 0.25, 0.25, 0.25], ["S", "8h", 0, 0.0093, 0.2546], ["S", "8i", 0.2469, 0.25, 0.0085]], "relaxed_in": "r²SCAN", "before_relaxation": {"source": "a calculated one from the Alexandria database", "space_group": "Imma", "cell": {"a": 7.339, "b": 7.454, "c": 10.733}, "sites": [["Cu", "4e", 0, 0.25, 0.6208], ["In", "4a", 0, 0, 0], ["Hf", "4c", 0.25, 0.25, 0.25], ["S", "8h", 0, 0.0106, 0.2555], ["S", "8i", 0.2477, 0.25, 0.0095]]}}, "values": {"formation_energy_eV_per_atom": -1.113, "energy_above_hull_meV_per_atom": 26, "cohesive_energy_eV_per_atom": 4.61, "band_gap_eV": 0.54, "gap_is_direct": true, "least_direct_gap_eV": 0.54, "density_g_per_cm3": 5.59, "volume_Å3_per_atom": 20.59, "magnetic_order": "none", "formation_energy_with_spin_orbit_eV_per_atom": -1.111, "band_gap_with_spin_orbit_eV": 0.54, "least_direct_gap_with_spin_orbit_eV": 0.54, "dimensions_of_bonding": 3, "is_polar": false, "nearest_neighbours_Å": {"Cu–S": 2.31, "Hf–S": 2.55, "In–S": 2.59}, "neighbours": {"Cu": "4 S (2 at 2.31 and 2 at 2.34 Å) [CuS₄ tetrahedron]", "In": "6 S (4 at 2.59 and 2 at 2.71 Å) [InS₆ octahedron, angles 87 to 93°]", "Hf": "6 S (4 at 2.55 and 2 at 2.57 Å) [HfS₆ octahedron]", "S1": "1 Cu at 2.34 Å, 2 Hf at 2.55 Å and 1 In at 2.71 Å", "S2": "1 Cu at 2.31 Å, 1 Hf at 2.57 Å and 2 In at 2.59 Å"}, "shortest_distances_of_other_pairs_Å": {"Hf–Hf": 3.66, "In–In": 3.7, "In–Hf": 3.72}, "lowest_mixture_of_other_formulas": [{"formula": "CuInS2", "space_group": "I-42d", "share_of_atoms": 0.571, "formation_energy_eV_per_atom": -0.64, "structure_is_from": "the Materials Project"}, {"formula": "HfS2", "space_group": "P-3m1", "share_of_atoms": 0.429, "formation_energy_eV_per_atom": -1.804, "structure_is_from": "the Materials Project"}], "energy_above_that_mixture_meV_per_atom": 26}, "notes_on_the_results": {"notes": ["With a gap as narrow as this crystal's, r²SCAN can put the wrong valley lowest, as it does in Ge.", "Through its 4 S, Cu shares corners with 6 In and 6 Hf. Through its 6 S, In shares edges with 2 In and 4 Hf, and corners with 6 Cu. Through its 6 S, Hf shares edges with 4 In and 2 Hf, and corners with 6 Cu.", "The formation energy is relative to fcc Cu, tetragonal In, hcp Hf and orthorhombic S₈.", "No moments survive from a start with parallel spins.", "The band gap is direct, at Γ."]}, "run_times": {"relaxation_and_ground_state": ["The learned potential PET-MAD, first guess at the structure, which DFT may not use (14 atoms): 13 s on 4 vCPUs (AMD EPYC).", "r²SCAN single point, 4 runs (14 atoms): from 10 s (48 k-points) to 21 s (128 k-points) on 4 vCPUs (AMD EPYC), summing to 67 s.", "r²SCAN relaxation (14 atoms, 72 k-points, 5 steps): 17 s on 16 vCPUs (AMD EPYC).", "r²SCAN single point with band energies (14 atoms, 72 k-points, bands at 94 k-points): 20 s on 16 vCPUs (AMD EPYC).", "r²SCAN single point with band energies (14 atoms, 72 k-points, bands at 4 k-points): 19 s on 4 vCPUs (AMD EPYC).", "r²SCAN+SOC single point with band energies (14 atoms, 48 k-points, bands at 9 k-points): 13 s on 16 vCPUs (AMD EPYC).", "Together these used 20 vCPU-minutes."]}}